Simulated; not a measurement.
{"formula": "CaLa2Te2", "space_group": "P4/mbm", "property": "orbital make-up of the electronic states", "method": {"name": "r²SCAN+rVV10, with Löwdin's projections of the states", "program": "our DFT code", "known_error": "In our tests on 61 crystals, our DFT code and VASP agreed within 0.05 eV on a centre and 1 point on a share nine times in ten, but another choice of orbitals often changes a share by 10 to 60% of itself, and typically moves a centre by 0.1 eV, or by 0.3 for an early metal's d and 0.7 for a metal's p."}, "notes": ["Our DFT code projects the states on free atoms' orbitals, made orthogonal by Löwdin's method, and our own script averages over energy, so counts and shares are approximate.", "A shell's centre is the mean energy of the middle 80% of its filled states, over all its element's atoms, and its marks are the means around their 10% and 90% points. Its count includes its share of the bonds, so a formally empty shell has one too.", "Energies are from the Fermi level, and states are counted down to −12 eV, or −17 for La 5d, Te 5s and Te 5p. A shell may have gaps between its marks, so its centre is a mean and needn't be a level. Weight in a distant band can pull a mark far out, and the centre too.", "Densities of states are of both spins, and are converged to about 5%, except beside narrow peaks and in dips. Those at the Fermi level are averaged over about 0.1 eV, so beside a steep edge they take in its tail.", "The rest of the states lies in shells that aren't named, such as most elements' outer s, or in no orbital, as between the atoms. Most metals' empty p shells aren't projected on, so their neighbours' counts and shares take in part of that weight.", "The empty d shell of Ca is projected on for the shares, and not for the counts.", "The d shells of Ca and La are wide enough to take in part of the neighbours' states, so their weight in the filled states and at the Fermi level can be too high.", "The f shell of La is empty in the free atom, so its count is mixed in from other states, and its weight in the filled states and at the Fermi level depends much on the projection.", "These states are calculated without spin–orbit coupling, which would split Te 5p."], "caution": "The crystal's structure or ground state is in some doubt; see the notes after the results.", "values": {"filled_shells": {"La 5d": {"electrons_per_atom": 2.5, "centre_eV": -2.43, "lower_mark_eV": null, "upper_mark_eV": -0.2}, "La 4f": {"electrons_per_atom": 0.1, "centre_eV": -2.17, "lower_mark_eV": -4.5, "upper_mark_eV": -0.1}, "Te 5s": {"electrons_per_atom": 1.6, "centre_eV": -12.46, "lower_mark_eV": -12.8, "upper_mark_eV": -12.2}, "Te 5p": {"electrons_per_atom": 4.5, "centre_eV": -4.24, "lower_mark_eV": -5.3, "upper_mark_eV": -3.2}}, "states_at_the_fermi_level_per_eV_per_atom": 0.82, "mean_states_per_eV_per_atom_in_ranges_from_the_fermi_level": {"−1.5 to 0 eV": 0.5, "−0.3 to 0 eV": 0.6, "0 to 0.3 eV": 1.13, "0 to 1.5 eV": 2.2}, "shares_at_the_fermi_level_percent": {"La 5d": 57, "Ca 3d": 20, "La 4f": 8, "Te 5p": 3, "Te 5s": 1, "the rest": 10}, "states_at_the_fermi_level_per_eV_per_atom_of_its_element": {"Ca 3d": 0.84, "La 5d": 1.17, "La 4f": 0.17, "Te 5s": 0.016, "Te 5p": 0.071}}, "structure": {"cell": {"a": 8.636, "c": 4.305}, "sites": [["Ca", "2a", 0, 0, 0], ["La", "4h", 0.1502, 0.6502, 0.5], ["Te", "4g", 0.3494, 0.8494, 0]], "relaxed_in": "r²SCAN+rVV10", "starting_structure": "a calculated one from the Alexandria database"}, "ground_state": {"method": "r²SCAN+rVV10", "program": "our DFT code", "energy_above_hull_meV_per_atom": 103, "magnetic_order": "antiferromagnetic", "kind_of_order_is_decided_in_this_method": false}, "notes_on_the_results": {"notes": ["Part of La 5d lies far down, among the s bands, which pull its lower mark down to −7.4 eV, so that isn't given as a value.", "Within 1.5 eV of the Fermi level the density of states, per eV and atom and averaged over about 0.1 eV, is highest (8.66) at the upper end of that range. Within 1.5 eV of the Fermi level it is lowest (0.21) at the lower end of that range.", "The remaining notes are on the crystal's structure and ground state.", "The magnetic order is undecided, since the lowest states are too close to rank with confidence. DFT often gives a metal weak moments that the real one lacks, so this one's may not be real.", "In its magnetic order, a distortion strains the crystal by up to 0.2%, which is averaged out in the structure that is given."]}, "run_times": {"this_property": ["Our DFT code, r²SCAN+rVV10 single point with density of states, 2 runs (20 atoms, 72 k-points, 540-point k-mesh for the density of states, spin-polarised): 5.2 to 12 min each on 16 vCPUs.", "Of these, the runs added for the analysis of the shells (methods run: r²SCAN+rVV10) used 83 vCPU-minutes.", "Of these, the runs added for the analysis of the Fermi level (methods run: r²SCAN+rVV10) used 3.2 vCPU-hours.", "A calculation may also rest on runs that weren't added for it."]}}